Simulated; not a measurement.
{"formula": "NaSr2IO6", "space_group": "P2_1/c", "property": "Seebeck coefficient against doping and temperature", "of": {"carriers": "holes"}, "method": {"name": "Boltzmann equation at a constant relaxation time, on HSE06's bands with spin–orbit coupling, as our own script fitted them to its levels and r²SCAN's", "program": "The DFT code and BoltzTraP2 26.3.1", "known_error": "In our only tests with gaps over 1 eV in r²SCAN, on three oxides and TiCoSb, whose gaps reach 2.2 eV, it fell short of all 14 measured coefficients, typically by a third. Our checks add no k-points between the lines that a note describes, so a value can occasionally be off by several times what they show, above all where many bands cross near an edge, as in a supercell."}, "notes": ["Each mass is that of one parabolic band with as many holes and the same conductivity or Seebeck coefficient.", "The values without an axis are for grains of all orientations side by side. In so low a symmetry the axes are the conductivity's principal ones, which are found anew at each doping and temperature.", "While one sign of carrier conducts, the coefficient depends on how the relaxation time changes with energy, and not on its length. The second set of values has scattering in proportion to the density of states, which in doped crystals missed measurements by more, nearly always falling short, and sometimes had the wrong sign.", "Doping only moves the Fermi level in the static crystal's bands, which is crude at 10²¹ per cm³. Phonon drag and polarons are left out, and whether the crystal can be so doped or so heated isn't calculated.", "The remaining notes are on the crystal's structure and ground state.", "The gap in r²SCAN is typically 20 to 30% too narrow, by our tests."], "caution": "Some of these results are doubtful; see the notes after them.", "values": {"net_doping_per_cm3": [1e+18, 1e+19, 1e+20, 1e+21], "seebeck_coefficient_microvolt_per_K": {"300 K": [778, 580, 382, 188], "600 K": [846, 648, 449, 252], "900 K": [885, 687, 488, 291]}, "seebeck_coefficient_with_scattering_by_density_of_states_microvolt_per_K": {"300 K": [719, 521, 323, 134], "600 K": [814, 616, 418, 224], "900 K": [867, 669, 470, 275]}, "seebeck_coefficient_by_axis_microvolt_per_K": {"best conducting": {"300 K": [768, 569, 371, 177], "600 K": [859, 660, 462, 265], "900 K": [894, 695, 497, 299]}, "second": {"300 K": [791, 592, 395, 203], "600 K": [830, 631, 433, 235], "900 K": [869, 670, 472, 274]}, "third": {"300 K": [775, 577, 379, 186], "600 K": [850, 651, 453, 256], "900 K": [891, 693, 495, 297]}}, "conductivity_over_relaxation_time_1e18_per_ohm_m_s": {"300 K": [0.0034, 0.034, 0.34, 3.0], "600 K": [0.0019, 0.019, 0.19, 1.8], "900 K": [0.0014, 0.014, 0.14, 1.3]}, "conductivity_over_relaxation_time_by_axis_1e18_per_ohm_m_s": {"best conducting": {"300 K": [0.0041, 0.041, 0.4, 3.5], "600 K": [0.0022, 0.022, 0.22, 2.1], "900 K": [0.0017, 0.017, 0.17, 1.7]}, "second": {"300 K": [0.0037, 0.037, 0.36, 3.3], "600 K": [0.002, 0.02, 0.2, 1.8], "900 K": [0.0014, 0.014, 0.13, 1.3]}, "third": {"300 K": [0.0026, 0.026, 0.25, 2.2], "600 K": [0.0014, 0.014, 0.14, 1.3], "900 K": [0.0011, 0.011, 0.11, 1.0]}}, "fermi_level_below_the_valence_band_top_eV": {"300 K": [-0.18, -0.12, -0.06, 0.0], "600 K": [-0.42, -0.3, -0.18, -0.06], "900 K": [-0.68, -0.5, -0.32, -0.14]}, "conductivity_mass_in_electron_masses": {"300 K": [8.2, 8.2, 8.3, 9.4], "600 K": [15, 15, 15, 16], "900 K": [20, 21, 21, 21]}, "seebeck_mass_in_electron_masses": {"300 K": [9.0, 9.0, 9.0, 8.7], "600 K": [7.7, 7.7, 7.6, 7.4], "900 K": [6.9, 6.9, 6.9, 6.8]}, "highest_power_factor_over_relaxation_time_1e10_W_per_m_K2_s": {"300 K": 11, "600 K": 11, "900 K": 11}, "doping_at_that_power_factor_per_cm3": {"300 K": 1e+21, "600 K": 1e+21, "900 K": 1e+21}, "seebeck_coefficient_at_that_power_factor_microvolt_per_K": {"300 K": 188, "600 K": 252, "900 K": 291}, "gap_of_these_bands_eV": 4.74}, "structure": {"cell": {"a": 5.753, "b": 5.814, "c": 9.958, "beta": 125.25}, "sites": [["Na", "2a", 0, 0, 0], ["Sr", "4e", 0.2567, 0.0376, 0.7492], ["I", "2d", 0.5, 0, 0.5], ["O", "4e", 0.203, 0.0211, 0.2752], ["O", "4e", 0.274, 0.6891, 0.0348], ["O", "4e", 0.3568, 0.2386, 0.0413]], "relaxed_in": "r²SCAN", "starting_structure": "a calculated one from the Materials Project"}, "ground_state": {"method": "r²SCAN", "program": "dft", "energy_above_hull_meV_per_atom": 0, "magnetic_order": "none"}, "notes_on_the_results": {"notes": ["The holes are so heavy that they may hop rather than move in bands, which the calculation assumes.", "The bands are r²SCAN's, corrected by a fit to HSE06's own levels at 38 k-points. Near the edges the fit misses a point that is left out of it by about 2 meV, on average.", "The bands have a gap of 4.74 eV.", "Within 0.3 eV of their top, the valence bands have maxima at the zone-boundary point k = (0.5, 0.5, −0.5) (one valley, shared by 2 bands), at the zone-boundary point k = (0.5, 0, 0) (one valley), at the zone-boundary point k = (0, 0.5, 0) (one valley, 0.05 eV lower), at the zone-boundary point k = (0.5, 0, 0) (one valley, 0.10 eV lower) and further off at other points. Here k is in the reciprocal axes of the conventional cell. Valleys with a barrier of under 15 meV between them count as one. Where two bands cross, the interpolation can make the crossing look like a valley.", "The sums count the calculated bands' states within 1.2 eV of the band edges, with BoltzTraP2's limit on the Fermi function's argument (fd._FD_XMAX) set to 60. For the second set, our script finds the mean squared velocity at each energy in bins of 0.005 meV, on up to eight randomly shifted k-meshes.", "BoltzTraP2 interpolated the bands from 538 k-points that symmetry leaves distinct, and misses further points near the edges by about 1 meV. The crystal's lattice planes lie up to 8.1 Å apart, so each k-point near a band edge was put on a line of 12 across the zone, at right angles to those planes. As a check, the sums were repeated with lines of half as many, and with a Fourier series that is smoother from one line to the next, each time with other random shifts. That changes the given tables of Seebeck coefficients and conductivities by 3% or less, with a coefficient's size taken as at least 86 μV/K and at most 500.", "The highest power factor is sought among the dopings of 10¹⁷ to 10²¹ per cm³ that give the coefficient the carriers' own sign, and leave the Fermi level within 0.5 eV of the gap. At 300, 600 and 900 K it is still rising at one of those limits.", "The remaining notes are on the crystal's structure and ground state.", "An estimate puts this formula's other structure higher. It rests on a stored DFT result in the DFT code's r²SCAN+rVV10, shifted by a fit to the scale of the DFT code's r²SCAN. Only the shift depends on a structure that a learned potential relaxed."]}, "run_times": {"this_property": ["r²SCAN+SOC single point with band energies, 5 runs (20 atoms, 36 k-points): from 15 s (bands at 13 k-points) to 44 s (bands at 95 k-points) on 16 vCPUs (AMD EPYC), summing to 2.3 min.", "Gaussian-process model of a hybrid's correction to the bands, 3 runs: 1 to 2 s each on 4 vCPUs (Intel Xeon), summing to 5 s.", "HSE06+SOC single point with band energies, 3 runs (20 atoms, 18 k-points, light settings): from 67 s (bands at 9 k-points) to 69 s (bands at 12 k-points) on 32 vCPUs (AMD EPYC), summing to 3.4 min.", "r²SCAN+SOC single point with band energies, 5 runs (20 atoms, 36 k-points): from 42 s (bands at 81 k-points) to 2.3 min (bands at 80 k-points) on 16 vCPUs (Intel Xeon), summing to 8.2 min.", "BoltzTraP2, band interpolation and Boltzmann transport, 3 runs (20 atoms, 16 bands): from 23 s (334 irreducible k-points) to 34 s (538 irreducible k-points) on 4 vCPUs (AMD EPYC), summing to 80 s.", "BoltzTraP2, band interpolation and search for valleys (20 atoms, 16 bands, 141 irreducible k-points): 4 s on 4 vCPUs (AMD EPYC).", "Together these used 4.7 vCPU-hours."]}}